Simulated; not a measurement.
{"formula": "V2CrGa2", "space_group": "C2/m", "property": "relaxed structure and formation energy", "method": {"name": "r²SCAN", "program": "dft", "known_error": "On magnetic metals in our tests, it missed measured formation enthalpies by 0.08 eV per atom and volumes by 2% on average. Its competing phases and elements may have used any of our builds. Put on one zero, their energies agreed within 0.13 meV per atom in nine of ten, but about one magnetic run in fifty ended in another state."}, "notes": ["A learned potential took the relaxation's first steps, and DFT finished it. No distortion of lower symmetry was looked for, except any that an order of spins or orbitals brings, so the crystal may be unstable against one.", "The hull is built from a list of measured and predicted phases of these elements, in the same method. Most of those were relaxed by a learned potential and then loosely by DFT, which in a few left the potential's cell as it was.", "In our tests the cohesive energies of 22 transition metals missed by 0.4 eV per atom on average, and a compound carries its elements' errors in proportion.", "The states at the Fermi level are averaged over about 0.1 eV.", "A label such as V1 counts that element's sites, in the structure's order.", "The formation energy is relative to bcc V, antiferromagnetic bcc Cr and α-Ga.", "Our list of phases has no other structure of this formula, so none was compared.", "r²SCAN puts the magnetic metals Cr, Fe and Co too low in energy beside many of their compounds, so one that has been made can seem unstable, most of all where that element is among its competing phases. In our tests, the formation energies of CoSb, Co₂P, Zr₂Co, HfCo₂, FeGe, FeSi and Cr₃Si lay about 0.1 to 0.2 eV per atom above measured ones, but those of Pt's alloys with Cr or Fe (CrPt₃, FePt, FePt₃ and Fe₃Pt) lay about as far below.", "r²SCAN can give a metal moments that are too large, or that the real one lacks, and can choose the wrong order.", "r²SCAN's large moments on V made several metals' volumes over 5% too large in our tests."], "structure": {"cell": {"a": 12.679, "b": 4.212, "c": 5.293, "beta": 93.4}, "sites": [["V", "4i", 0.0972, 0, 0.4719], ["V", "4i", 0.106, 0, 0.974], ["Cr", "4i", 0.2966, 0, 0.8339], ["Ga", "4i", 0.2982, 0, 0.3179], ["Ga", "4i", 0.4967, 0, 0.7531]], "relaxed_in": "r²SCAN", "before_relaxation": {"source": "a calculated one from the Alexandria database", "space_group": "C2/m", "cell": {"a": 12.549, "b": 4.13, "c": 5.254, "beta": 93.84}, "sites": [["V", "4i", 0.0959, 0, 0.4624], ["V", "4i", 0.1118, 0, 0.9706], ["Cr", "4i", 0.3003, 0, 0.8359], ["Ga", "4i", 0.2954, 0, 0.3245], ["Ga", "4i", 0.4995, 0, 0.7577]]}}, "values": {"formation_energy_eV_per_atom": -0.186, "energy_above_hull_meV_per_atom": 56, "cohesive_energy_eV_per_atom": 3.89, "band_gap_eV": 0.0, "states_at_fermi_level_per_eV_per_atom": 0.42, "unenhanced_sommerfeld_coefficient_mJ_per_K2_per_mol_of_atoms": 0.98, "density_g_per_cm3": 6.9, "volume_Å3_per_atom": 14.11, "magnetic_order": "antiferromagnetic", "kind_of_order_is_decided_in_this_method": true, "net_moment_μB_per_formula_unit": 0.0, "dimensions_of_bonding": 3, "is_polar": false, "nearest_neighbours_Å": {"V–V": 2.5, "Cr–Ga": 2.53, "V–Cr": 2.57}, "neighbours": {"V1": "3 V (1 at 2.50, 1 at 2.64 and 1 at 2.65 Å), 7 Ga at 2.66 to 2.92 Å and 3 Cr (2 at 3.02 and 1 at 3.08 Å)", "V2": "3 Cr (1 at 2.57 and 2 at 2.62 Å), 3 V (1 at 2.64, 1 at 2.65 and 1 at 2.72 Å) and 7 Ga at 2.74 to 2.95 Å", "Cr": "5 Ga at 2.53 to 2.73 Å, 6 V (3 at 2.57 to 2.62 and 3 at 3.02 to 3.08 Å) and 2 Cr at 3.03 Å", "Ga1": "4 Cr (2 at 2.53, 1 at 2.56 and 1 at 2.73 Å), 1 Ga at 2.65 Å and 6 V at 2.69 to 2.95 Å", "Ga2": "1 Cr at 2.60 Å, 3 Ga (1 at 2.61, 1 at 2.65 and 1 at 2.69 Å) and 8 V at 2.66 to 2.92 Å"}, "lowest_mixture_of_other_formulas": [{"formula": "VGa", "space_group": "P4/mmm", "share_of_atoms": 0.8, "formation_energy_eV_per_atom": -0.301, "structure_is_by_analogy": true}, {"formula": "Cr", "share_of_atoms": 0.2}], "energy_above_that_mixture_meV_per_atom": 56}, "run_times": {"relaxation_and_ground_state": ["The learned potential PET-OMat, first guess at the structure, which DFT may not use (10 atoms): 12 s on 4 vCPUs (AMD EPYC).", "r²SCAN single point (10 atoms, 72 k-points, spin-polarised): 32 s on 4 vCPUs (AMD EPYC).", "r²SCAN relaxation, 4 runs (spin-polarised): from 34 s (20 atoms, 144 k-points, 2 steps) to 74 s (20 atoms, 144 k-points, 11 steps) on 16 vCPUs (AMD EPYC), summing to 3.3 min.", "r²SCAN single point (10 atoms, 320 k-points, light settings): 12 s on 4 vCPUs (AMD EPYC).", "r²SCAN single point, 45 runs (spin-polarised): from 10 s (10 atoms, 320 k-points, light settings) to 2.0 min (20 atoms, 192 k-points, light settings) on 16 vCPUs, summing to 20 min.", "r²SCAN single point with band energies (20 atoms, 324 k-points, bands at 222 k-points, spin-polarised): 74 s on 16 vCPUs (AMD EPYC).", "Together these used 6.5 vCPU-hours."]}}